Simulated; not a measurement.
{"formula": "W2SeS3", "space_group": "Pm", "property": "point defect", "of": {"defect": "interstitial H"}, "method": {"name": "HSE06 supercell at one k-point, with the atoms held where r²SCAN+rVV10 left them after a search in PBEsol, and corrected for its size", "program": "VASP 6.6.1, with our DFT code for the band gap and the permittivities, our DFT code for the step to the valence-band top, and pydefect 0.10.1 for the correction", "known_error": "This sort of defect wasn't checked systematically, but donors' levels deeper than 0.1 eV were 0.3 eV from measured ones on average, and anion vacancies' 0.5 eV. Any check of this hybrid's levels against measurement, here or in the notes, used r²SCAN's step from the supercell's highest filled level to the valence-band top. None was repeated with the hybrid's own step, which is used here. That step is calculated in our DFT code, and is taken to be the same in VASP."}, "notes": ["Charges from +1 to −1 were calculated, in a supercell of 48 atoms whose images lie 9.7 Å apart. There, at one mean-value k-point, away from Γ, VASP relaxed 13 defect structures with PBEsol, and then, with r²SCAN+rVV10, the best at each charge that the defect held. A relaxation stops, often at its first step in the second functional, once it is predicted to gain under 4 meV more in the first or 8 meV in the second, and that gain is counted. One that runs out of steps may have up to 50 meV left. The size correction (after Kumagai and Oba) uses a static permittivity of 5.7 to 13.7 by axis.", "Only its likeliest places were calculated, so a lower one may have been missed. Only the nearest neighbours are listed, so longer bonds may be left out.", "The remaining notes are on the crystal's structure and ground state.", "The gap in r²SCAN+rVV10 is typically 20 to 30% too narrow, by our tests.", "With spin–orbit coupling a gap in r²SCAN+rVV10 is usually too narrow, so it needn't be nearer the real one than the gap without."], "caution": "Some of these results are doubtful; see the notes after them.", "values": {"host_band_gap_eV": 1.54, "stable_charges": [1, 0, -1], "transition_levels": [{"charges": "+1/0", "above_valence_band_eV": 1.16, "below_conduction_band_eV": 0.38}, {"charges": "0/-1", "above_valence_band_eV": 1.3, "below_conduction_band_eV": 0.24}]}, "structure": {"cell": {"a": 5.544, "b": 3.204, "c": 7.343, "beta": 120.31}, "sites": [["W", "1a", 0, 0, 0], ["W", "1b", 0.4943, 0.5, 0.9994], ["Se", "1a", 0.8442, 0, 0.2696], ["S", "1a", 0.5032, 0, 0.758], ["S", "1b", -0.0016, 0.5, 0.7539], ["S", "1b", 0.3274, 0.5, 0.2443]], "relaxed_in": "r²SCAN+rVV10", "starting_structure": "a calculated one from the Open Quantum Materials Database"}, "ground_state": {"method": "r²SCAN+rVV10", "program": "our DFT code", "energy_above_hull_meV_per_atom": 3, "magnetic_order": "none"}, "notes_on_the_results": {"notes": ["VASP then ran HSE06 on three of the defect's structures and on the perfect cell, with the atoms held. Those are the states that were stable in r²SCAN or might become so, and the hybrid hasn't tested any other charge. The valence-band top is the perfect cell's highest level, moved by HSE06's own step from its k-point to the true top, and the gap of 1.5 eV is HSE06's by our DFT code. These values leave out spin–orbit coupling, which narrows the ground state's gap by 0.13 eV. The step from the perfect cell's highest filled level to the valence-band top is 0.48 eV, by two HSE06 runs in our DFT code on r²SCAN+rVV10's structures: the perfect supercell at its one k-point, and the crystal's own cell on a k-mesh. Having only one k-point shifts that level, usually downwards through the exact exchange, and counting the step from it cancels that error.", "As the Fermi level rises through the gap, the defect's charge goes from +1 to 0, then −1. (+1/0) lies 1.16 eV above the valence-band top and 0.38 eV below the conduction-band bottom. (0/−1) lies 1.30 eV above the valence-band top and 0.24 eV below the conduction-band bottom.", "Counting from the valence-band top, the study from r²SCAN+rVV10's energies, in the same gap, has (+1/0) at 1.05 eV; (0/−1) at 1.29 eV.", "At a charge of +1, it has 3 W at 1.88 Å. At a charge of 0, with one unpaired electron and 45% of the atoms' spin on one W, it has 3 W at 1.91 Å. At a charge of −1, it has 1 Se at 1.65 Å.", "The charge 0 is stable by only 0.07 eV, which is within this method's error, so it may not be stable at all.", "The remaining notes are on the crystal's structure and ground state.", "The crystal's relaxation moved far from the starting structure."]}, "run_times": {"this_property": ["Our DFT code, r²SCAN single point, 2 runs (6 atoms): 7 s (72 k-points) and 13 s (320 k-points) on 4 vCPUs (AMD EPYC).", "Our DFT code, r²SCAN single point with band energies, 3 runs (6 atoms): from 6 s (180 k-points, bands at 4 k-points) to 18 s (72 k-points, bands at 165 k-points) on 4 vCPUs (AMD EPYC), summing to 33 s.", "Our DFT code, HSE06 single point with band energies (6 atoms, 144 k-points, bands at 3 k-points): 67 s on 16 vCPUs (AMD EPYC).", "Our DFT code, r²SCAN DFPT Γ-point phonons, permittivity and Born charges with their ground state (6 atoms, 140 k-points, further k-points of its own for the field's response): 30 s on 16 vCPUs (AMD EPYC).", "pydefect, finite-size charge corrections, 15 runs: 2 to 3 s each on 4 vCPUs, summing to 38 s.", "Our DFT code, HSE06 single point of the perfect supercell for the step to the valence-band top (48 atoms, 1 k-point): 17 s on 16 vCPUs (Intel Xeon).", "Our DFT code, HSE06 single point with band edges for the step to the valence-band top (6 atoms, 192 k-points): 16 s on 16 vCPUs (Intel Xeon).", "Its runs, timed or not, include those on the perfect crystal, and the semilocal search for the defect's structures."]}}